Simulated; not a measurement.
{"formula": "Cu(AsF6)2", "space_group": "P-1", "property": "infrared spectrum", "method": {"name": "r²SCAN+rVV10, from the harmonic vibrations at Γ and the Born charges, with those charges from Berry phases, and with the electronic permittivity in HSE06", "program": "dft", "known_error": "In our tests of r²SCAN on 200 measured infrared and Raman lines of 41 crystals, half of the frequencies were within 1.6% and nine in ten within 7%, soft ones worst, but no intensity was compared with a measurement; none of those tests was on a magnet."}, "notes": ["In our tests HSE06's electronic permittivity was 5% below the measured one in MnO, and 7 to 25% below PBEsol+U's in four oxides.", "By symmetry, the optical modes are 21Ag, seen in Raman spectra alone; and 21Au, seen in infrared spectra alone.", "Only a few kinds of bond are examined in naming a mode's motion, so it may also stretch others.", "The lines are at their harmonic, transverse frequencies. Stability away from Γ wasn't calculated. Intensities are areas, averaged over directions and for a mole of the formula as it's written. A relative one has the largest as 100, and is null where symmetry forbids the line. Only the main shares of the kinetic energy are given.", "The remaining notes are on the crystal's structure and ground state.", "Without a U, the gap in r²SCAN+rVV10 of a compound with moments on an open d shell can be several times too narrow.", "r²SCAN+rVV10 can choose the wrong magnetic order, or give one to a crystal that really has none."], "caution": "Some of these results are doubtful; see the notes after them.", "structure": {"cell": {"a": 4.837, "b": 5.073, "c": 8.265, "alpha": 75.58, "beta": 88.39, "gamma": 64.06}, "sites": [["Cu", "1a", 0, 0, 0], ["As", "2i", 0.2326, 0.5075, 0.7368], ["F", "2i", 0.1552, 0.2781, 0.2749], ["F", "2i", 0.1993, 0.2597, 0.936], ["F", "2i", 0.2078, 0.2653, 0.6361], ["F", "2i", 0.2708, 0.7271, 0.8732], ["F", "2i", 0.2893, 0.7388, 0.5685], ["F", "2i", 0.3711, 0.7151, 0.2111]], "relaxed_in": "r²SCAN+rVV10", "starting_structure": "a guess, made by putting other elements into another crystal's structure, and relaxing or resizing it with learned potentials"}, "values": {"infrared_active_lines": 21, "strongest_line_cm-1": 730, "its_intensity_km_per_mol": 424, "total_intensity_km_per_mol": 3369, "highest_polar_longitudinal_frequency_cm-1": 792, "lines": [{"frequency_cm-1": 73, "symmetry": "Ag", "relative_intensity": null, "raman_active": true, "kinetic_energy": "F 68%, As 32%", "motion": "shifts AsF₆ groups"}, {"frequency_cm-1": 89, "symmetry": "Ag", "relative_intensity": null, "raman_active": true, "kinetic_energy": "F 61%, As 39%", "motion": "shifts AsF₆ groups"}, {"frequency_cm-1": 91, "symmetry": "Au", "relative_intensity": 2, "raman_active": false, "kinetic_energy": "F 86%", "motion": "turns AsF₆ groups"}, {"frequency_cm-1": 101, "symmetry": "Ag", "relative_intensity": null, "raman_active": true, "kinetic_energy": "F 69%, As 31%", "motion": "shifts AsF₆ groups"}, {"frequency_cm-1": 113, "symmetry": "Au", "relative_intensity": 0, "raman_active": false, "kinetic_energy": "F 90%", "motion": "turns AsF₆ groups"}, {"frequency_cm-1": 122, "symmetry": "Ag", "relative_intensity": null, "raman_active": true, "kinetic_energy": "F 95%", "motion": "turns AsF₆ groups"}, {"frequency_cm-1": 127, "symmetry": "Au", "relative_intensity": 2, "raman_active": false, "kinetic_energy": "F 93%", "motion": "turns AsF₆ groups"}, {"frequency_cm-1": 139, "symmetry": "Ag", "relative_intensity": null, "raman_active": true, "kinetic_energy": "F 99%", "motion": "turns AsF₆ groups"}, {"frequency_cm-1": 151, "symmetry": "Au", "relative_intensity": 18, "raman_active": false, "kinetic_energy": "Cu 80%"}, {"frequency_cm-1": 178, "symmetry": "Ag", "relative_intensity": null, "raman_active": true, "kinetic_energy": "F 87%", "motion": "turns AsF₆ groups"}, {"frequency_cm-1": 208, "symmetry": "Au", "relative_intensity": 12, "raman_active": false, "kinetic_energy": "F 71%, Cu 28%", "motion": "bends AsF₆ groups"}, {"frequency_cm-1": 224, "symmetry": "Au", "relative_intensity": 11, "raman_active": false, "kinetic_energy": "F 64%, Cu 34%", "motion": "bends AsF₆ groups"}, {"frequency_cm-1": 233, "symmetry": "Ag", "relative_intensity": null, "raman_active": true, "kinetic_energy": "F 99%", "motion": "bends AsF₆ groups"}, {"frequency_cm-1": 235, "symmetry": "Au", "relative_intensity": 6, "raman_active": false, "kinetic_energy": "F 90%", "motion": "bends AsF₆ groups"}, {"frequency_cm-1": 253, "symmetry": "Ag", "relative_intensity": null, "raman_active": true, "kinetic_energy": "F 95%", "motion": "bends AsF₆ groups"}, {"frequency_cm-1": 261, "symmetry": "Ag", "relative_intensity": null, "raman_active": true, "kinetic_energy": "F 98%", "motion": "bends AsF₆ groups"}, {"frequency_cm-1": 273, "symmetry": "Au", "relative_intensity": 11, "raman_active": false, "kinetic_energy": "F 68%, Cu 22%", "motion": "bends AsF₆ groups"}, {"frequency_cm-1": 295, "symmetry": "Au", "relative_intensity": 20, "raman_active": false, "kinetic_energy": "F 81%, Cu 17%", "motion": "bends AsF₆ groups"}, {"frequency_cm-1": 306, "symmetry": "Ag", "relative_intensity": null, "raman_active": true, "kinetic_energy": "F 67%, As 33%", "motion": "bends AsF₆ groups"}, {"frequency_cm-1": 331, "symmetry": "Au", "relative_intensity": 100, "raman_active": false, "kinetic_energy": "F 63%, As 35%", "motion": "bends AsF₆ groups"}, {"frequency_cm-1": 339, "symmetry": "Au", "relative_intensity": 66, "raman_active": false, "kinetic_energy": "F 73%, As 27%", "motion": "bends AsF₆ groups"}, {"frequency_cm-1": 354, "symmetry": "Au", "relative_intensity": 11, "raman_active": false, "kinetic_energy": "F 88%", "motion": "bends AsF₆ groups"}, {"frequency_cm-1": 360, "symmetry": "Au", "relative_intensity": 28, "raman_active": false, "kinetic_energy": "F 78%, As 21%", "motion": "bends AsF₆ groups"}, {"frequency_cm-1": 363, "symmetry": "Ag", "relative_intensity": null, "raman_active": true, "kinetic_energy": "F 96%", "motion": "bends AsF₆ groups"}, {"frequency_cm-1": 364, "symmetry": "Ag", "relative_intensity": null, "raman_active": true, "kinetic_energy": "F 98%", "motion": "bends AsF₆ groups"}, {"frequency_cm-1": 366, "symmetry": "Ag", "relative_intensity": null, "raman_active": true, "kinetic_energy": "F 81%, As 19%", "motion": "bends AsF₆ groups"}, {"frequency_cm-1": 396, "symmetry": "Ag", "relative_intensity": null, "raman_active": true, "kinetic_energy": "F 89%", "motion": "bends AsF₆ groups"}, {"frequency_cm-1": 404, "symmetry": "Au", "relative_intensity": 9, "raman_active": false, "kinetic_energy": "F 90%", "motion": "bends AsF₆ groups"}, {"frequency_cm-1": 411, "symmetry": "Au", "relative_intensity": 47, "raman_active": false, "kinetic_energy": "F 73%", "motion": "bends AsF₆ groups"}, {"frequency_cm-1": 415, "symmetry": "Ag", "relative_intensity": null, "raman_active": true, "kinetic_energy": "F 76%, As 24%", "motion": "bends AsF₆ groups"}, {"frequency_cm-1": 425, "symmetry": "Ag", "relative_intensity": null, "raman_active": true, "kinetic_energy": "F 98%"}, {"frequency_cm-1": 492, "symmetry": "Au", "relative_intensity": 62, "raman_active": false, "kinetic_energy": "F 94%", "motion": "stretches As–F antisymmetrically"}, {"frequency_cm-1": 512, "symmetry": "Ag", "relative_intensity": null, "raman_active": true, "kinetic_energy": "F 98%", "motion": "stretches As–F antisymmetrically"}, {"frequency_cm-1": 536, "symmetry": "Au", "relative_intensity": 59, "raman_active": false, "kinetic_energy": "F 95%", "motion": "stretches As–F antisymmetrically"}, {"frequency_cm-1": 625, "symmetry": "Au", "relative_intensity": 71, "raman_active": false, "kinetic_energy": "F 92%", "motion": "stretches As–F"}, {"frequency_cm-1": 655, "symmetry": "Ag", "relative_intensity": null, "raman_active": true, "kinetic_energy": "F 94%", "motion": "stretches As–F"}, {"frequency_cm-1": 729, "symmetry": "Ag", "relative_intensity": null, "raman_active": true, "kinetic_energy": "F 76%, As 24%", "motion": "stretches As–F antisymmetrically"}, {"frequency_cm-1": 730, "symmetry": "Au", "relative_intensity": 100, "raman_active": false, "kinetic_energy": "F 78%, As 22%", "motion": "stretches As–F antisymmetrically"}, {"frequency_cm-1": 738, "symmetry": "Au", "relative_intensity": 80, "raman_active": false, "kinetic_energy": "F 82%, As 18%", "motion": "stretches As–F antisymmetrically"}, {"frequency_cm-1": 739, "symmetry": "Ag", "relative_intensity": null, "raman_active": true, "kinetic_energy": "F 79%, As 21%", "motion": "stretches As–F antisymmetrically"}, {"frequency_cm-1": 749, "symmetry": "Au", "relative_intensity": 78, "raman_active": false, "kinetic_energy": "F 82%, As 18%", "motion": "stretches As–F antisymmetrically"}, {"frequency_cm-1": 772, "symmetry": "Ag", "relative_intensity": null, "raman_active": true, "kinetic_energy": "F 78%, As 22%", "motion": "stretches As–F antisymmetrically"}]}, "ground_state": {"method": "r²SCAN+rVV10", "program": "dft", "energy_above_hull_meV_per_atom": 0, "magnetic_order": "antiferromagnetic"}, "notes_on_the_results": {"notes": ["The second strongest line, at 331 cm⁻¹, is 100% as strong as the strongest, so a small error could make them change places.", "The Born charges, as means over directions and each element's atoms, are 2.24 for Cu, 4.14 for As and −0.88 for F. A line's dipole needn't follow from the mean Born charges, since their principal values run from −1.90 to −0.54 for F."]}, "run_times": {"this_property": ["r²SCAN+rVV10 finite-difference Γ-point phonons with their ground state (30 atoms, 72 k-points, spin-polarised): 22 min on 16 vCPUs (AMD EPYC).", "r²SCAN+rVV10 single point with Berry-phase polarisation, 46 runs (30 atoms, 175 k-points, spin-polarised): 35 s to 2.1 min each on 16 vCPUs (AMD EPYC), summing to 76 min.", "HSE06 single point (30 atoms, 24 k-points, spin-polarised): 63 s on 16 vCPUs (AMD EPYC).", "HSE06 DFPT permittivity and Born charges with their ground state (30 atoms, 24 k-points, further k-points of its own for the field's response, spin-polarised): 9.2 min on 32 vCPUs (AMD EPYC).", "Together these used 31 vCPU-hours."]}}